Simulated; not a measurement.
{"formula": "As2Se3", "space_group": "P-1", "property": "Seebeck coefficient against doping and temperature", "of": {"carriers": "holes"}, "method": {"name": "Boltzmann equation at a constant relaxation time, on r²SCAN's bands with spin–orbit coupling and without rVV10", "program": "The DFT code and BoltzTraP2 26.3.1", "known_error": "In our only tests with gaps over 1 eV in r²SCAN, on three oxides and TiCoSb, whose gaps reach 2.2 eV, it fell short of all 14 measured coefficients, typically by a third. Our checks add no k-points between the lines that a note describes, so a value can occasionally be off by several times what they show, above all where many bands cross near an edge, as in a supercell."}, "notes": ["Each mass is that of one parabolic band with as many holes and the same conductivity or Seebeck coefficient.", "The values without an axis are for grains of all orientations side by side. In so low a symmetry the axes are the conductivity's principal ones, which are found anew at each doping and temperature.", "While one sign of carrier conducts, the coefficient depends on how the relaxation time changes with energy, and not on its length. The second set of values has scattering in proportion to the density of states, which in doped crystals missed measurements by more, nearly always falling short, and sometimes had the wrong sign.", "The highest power factor is sought among the dopings of 10¹⁷ to 10²¹ per cm³ that give the coefficient the carriers' own sign, and leave the Fermi level within 0.5 eV of the gap.", "Doping only moves the Fermi level in the static crystal's bands, which is crude at 10²¹ per cm³. Phonon drag and polarons are left out, and whether the crystal can be so doped or so heated isn't calculated.", "The remaining notes are on the crystal's structure and ground state.", "The gap in r²SCAN+rVV10 is typically 20 to 30% too narrow, by our tests."], "structure": {"cell": {"a": 6.063, "b": 9.103, "c": 10.547, "alpha": 102.12, "beta": 102.63, "gamma": 89.73}, "sites": [["As", "2i", 0.0573, 0.1292, 0.1643], ["As", "2i", 0.1786, 0.8173, 0.3373], ["As", "2i", 0.3925, 0.6878, 0.6667], ["As", "2i", 0.3942, 0.3701, 0.8275], ["Se", "2i", 0.0545, 0.2848, 0.8804], ["Se", "2i", 0.0854, 0.0779, 0.3829], ["Se", "2i", 0.2316, 0.3792, 0.2438], ["Se", "2i", 0.2604, 0.4275, 0.6104], ["Se", "2i", 0.3219, 0.7824, 0.8853], ["Se", "2i", 0.4955, 0.881, 0.2551]], "relaxed_in": "r²SCAN+rVV10", "starting_structure": "a guess, made by putting other elements into another crystal's structure, and relaxing or resizing it with learned potentials"}, "values": {"net_doping_per_cm3": [1e+18, 1e+19, 1e+20, 1e+21], "seebeck_coefficient_microvolt_per_K": {"300 K": [516, 319, 137, 28], "600 K": [602, 404, 212, 63], "900 K": [654, 458, 264, 96]}, "seebeck_coefficient_with_scattering_by_density_of_states_microvolt_per_K": {"300 K": [476, 280, 98, -13], "600 K": [549, 351, 157, -4], "900 K": [594, 397, 201, 23]}, "seebeck_coefficient_by_axis_microvolt_per_K": {"best conducting": {"300 K": [512, 315, 131, 18], "600 K": [586, 388, 194, 66], "900 K": [632, 435, 240, 110]}, "second": {"300 K": [514, 318, 138, 35], "600 K": [614, 417, 228, 59], "900 K": [676, 480, 286, 78]}, "third": {"300 K": [543, 345, 158, 33], "600 K": [632, 434, 240, 66], "900 K": [675, 480, 284, 97]}}, "conductivity_over_relaxation_time_1e18_per_ohm_m_s": {"300 K": [0.028, 0.28, 2.7, 16], "600 K": [0.024, 0.24, 2.3, 14], "900 K": [0.019, 0.19, 1.8, 12]}, "conductivity_over_relaxation_time_by_axis_1e18_per_ohm_m_s": {"best conducting": {"300 K": [0.049, 0.48, 4.6, 20], "600 K": [0.039, 0.39, 3.6, 18], "900 K": [0.028, 0.27, 2.6, 15]}, "second": {"300 K": [0.025, 0.25, 2.4, 18], "600 K": [0.022, 0.22, 2.1, 16], "900 K": [0.019, 0.19, 1.8, 13]}, "third": {"300 K": [0.01, 0.1, 1.1, 10], "600 K": [0.011, 0.11, 1.1, 8.8], "900 K": [0.0097, 0.097, 0.95, 7.2]}}, "undoped_seebeck_coefficient_microvolt_per_K": {"600 K": -274, "900 K": -172}, "undoped_seebeck_coefficient_with_scattering_by_density_of_states_microvolt_per_K": {"600 K": null, "900 K": null}, "undoped_seebeck_coefficient_by_axis_microvolt_per_K": {"best conducting": {"600 K": -406, "900 K": -271}, "second": {"600 K": null, "900 K": null}, "third": {"600 K": null, "900 K": -80}}, "undoped_conductivity_over_relaxation_time_1e18_per_ohm_m_s": {"600 K": 7.6e-06, "900 K": 0.0012}, "undoped_conductivity_over_relaxation_time_by_axis_1e18_per_ohm_m_s": {"best conducting": {"600 K": 1.3e-05, "900 K": 0.0019}, "second": {"600 K": 6.5e-06, "900 K": 0.0011}, "third": {"600 K": 3.6e-06, "900 K": 0.00067}}, "undoped_carriers_of_each_sign_per_cm3": {"600 K": 130000000000000.0, "900 K": 2.7e+16}, "fermi_level_below_the_valence_band_top_eV": {"300 K": [-0.09, -0.03, 0.05, 0.24], "600 K": [-0.24, -0.12, 0.01, 0.22], "900 K": [-0.42, -0.24, -0.06, 0.18]}, "conductivity_mass_in_electron_masses": {"300 K": [1.0, 1.0, 1.0, 1.7], "600 K": [1.2, 1.2, 1.2, 2.0], "900 K": [1.5, 1.5, 1.6, 2.4]}, "seebeck_mass_in_electron_masses": {"300 K": [1.2, 1.2, 1.2, 0.93], "600 K": [1.2, 1.2, 1.2, 1.1], "900 K": [1.2, 1.2, 1.2, 1.1]}, "highest_power_factor_over_relaxation_time_1e10_W_per_m_K2_s": {"300 K": 5.0, "600 K": 11, "900 K": 15}, "doping_at_that_power_factor_per_cm3": {"300 K": 9e+19, "600 K": 2e+20, "900 K": 3e+20}, "seebeck_coefficient_at_that_power_factor_microvolt_per_K": {"300 K": 148, "600 K": 163, "900 K": 176}, "gap_of_these_bands_eV": 1.42}, "ground_state": {"method": "r²SCAN+rVV10", "program": "dft", "energy_above_hull_meV_per_atom": 21, "magnetic_order": "none"}, "notes_on_the_results": {"notes": ["The bands have a gap of 1.42 eV, against a gap of 1.44 eV without spin–orbit coupling.", "Within 0.3 eV of their top, the valence bands have maxima at Γ (one valley).", "The sums count the calculated bands' states within 1.2 eV of the band edges, with BoltzTraP2's limit on the Fermi function's argument (fd._FD_XMAX) set to 60. For the second set, our script finds the mean squared velocity at each energy in bins of 0.005 meV, on up to eight randomly shifted k-meshes.", "BoltzTraP2 interpolated the bands from 1,120 k-points that symmetry leaves distinct, and misses further points near the edges by about 1 meV. The crystal's lattice planes lie up to 10.1 Å apart, so each k-point near a band edge was put on a line of 12 across the zone, at right angles to those planes. As a check, the sums were repeated with lines of half as many, and with a Fourier series that is smoother from one line to the next, each time with other random shifts. That changes the given tables of Seebeck coefficients and conductivities by 4% or less, with a coefficient's size taken as at least 86 μV/K and at most 500. Any that it changes by over 5%, or doesn't give, is null, as is an axis's coefficient wherever its conductivity is. So is any mass or power factor that rests on one, or itself changes by over 10%, or whose best doping isn't settled.", "The undoped values hang on the gap, and the coefficient above all on the assumption that electrons and holes have the same relaxation time. At 600 and 900 K they hold only for a perfect crystal, since a real one's defects can outnumber so few carriers. At 300 K so few carriers cross the gap that they aren't given.", "The remaining notes are on the crystal's structure and ground state.", "The crystal lies 21 meV per atom above another structure of this formula, a measured one (COD 9011471) in space group P2_1/c."]}, "run_times": {"this_property": ["r²SCAN single point (20 atoms, 24 k-points): 25 s on 4 vCPUs (AMD EPYC).", "r²SCAN single point (20 atoms, 72 k-points): 20 s on 16 vCPUs (AMD EPYC).", "r²SCAN single point with band energies, 3 runs (20 atoms, 24 k-points): from 15 s (bands at 15 k-points) to 26 s (bands at 84 k-points) on 16 vCPUs (AMD EPYC), summing to 61 s.", "r²SCAN+SOC single point with band energies, 5 runs (20 atoms, 24 k-points): from 81 s (bands at 38 k-points) to 4.1 min (bands at 101 k-points) on 16 vCPUs (Intel Xeon), summing to 13 min.", "r²SCAN+SOC single point with band energies, 6 runs (20 atoms, 24 k-points): from 2.1 min (bands at 130 k-points) to 9.6 min (bands at 129 k-points) on 16 vCPUs (Intel Xeon), summing to 28 min.", "BoltzTraP2, band interpolation and Boltzmann transport, 3 runs (20 atoms, 17 bands): from 26 s (892 irreducible k-points) to 29 s (1,120 irreducible k-points) on 4 vCPUs (Intel Xeon), summing to 81 s.", "BoltzTraP2, band interpolation and search for valleys (20 atoms, 17 bands, 347 irreducible k-points): 2 s on 4 vCPUs (AMD EPYC).", "Together these used 11 vCPU-hours."]}}